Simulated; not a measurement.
{"formula": "Zr6VGa2", "space_group": "P-62m", "property": "magnetic moments under pressure", "method": {"name": "r²SCAN, from cells of slightly less and more volume with the shape and atoms relaxed, at 0 K", "program": "dft", "known_error": "In our tests of r²SCAN on three strongly magnetic metals, the net moment's fall with pressure was within 12% of the measured one in two of them, but three times too small in YFe₂, and in 29 crystals whose d ln m/d ln V was 1 or more, another meta-GGA found no magnetic order in half, and typically differed by a factor of two in the rest."}, "notes": ["The remaining notes are on the crystal's structure and ground state.", "r²SCAN can give a metal moments that are too large, or that the real one lacks, and can choose the wrong order."], "caution": "The crystal's structure or ground state is in some doubt; see the notes after the results.", "values": {"log_moment_slope_with_log_volume": 11.1, "hydrostatic_bulk_modulus_GPa": 89.5}, "structure": {"cell": {"a": 7.346, "c": 3.998}, "sites": [["Zr", "3f", 0.4147, 0, 0], ["Zr", "3g", 0.7534, 0, 0.5], ["V", "1a", 0, 0, 0], ["Ga", "2d", "1/3", "2/3", 0.5]], "relaxed_in": "r²SCAN", "starting_structure": "a calculated one from the Alexandria database"}, "ground_state": {"method": "r²SCAN", "program": "dft", "energy_above_hull_meV_per_atom": 63, "magnetic_order": "ferrimagnetic", "kind_of_order_is_decided_in_this_method": false}, "notes_on_the_results": {"notes": ["With 2% less and more volume (steps of 0.02 in ln V), and the shape and atoms relaxed, in the same magnetic order, the pressure changes by +1.82 and −1.76 GPa, which is a bulk modulus of 89.5 GPa. Each 1% of volume changes a by 0.24% and c by 0.53%.", "The integral of the spin density's size, which is 0.40 μB per atom, changes by −25.37% when squeezed and by +19.14% when stretched, so d ln m/d ln V is 11.13. The net moment changes by −0.215 and +0.148 μB per formula unit.", "The remaining notes are on the crystal's structure and ground state.", "The magnetic order is undecided, since the lowest states are too close to rank with confidence."]}, "run_times": {"this_property": ["r²SCAN relaxation in a fixed cell, 9 runs (9 atoms, 637 k-points, spin-polarised): from 22 s (2 steps) to 2.1 min (3 steps) on 16 vCPUs, summing to 8.6 min."]}}